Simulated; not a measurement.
{"formula": "ScPtZnIn", "space_group": "F-43m", "property": "orbital make-up of the electronic states", "method": {"name": "r²SCAN, with Löwdin's projections of the states", "program": "our DFT code", "known_error": "In our tests on 61 crystals, our DFT code and VASP agreed within 0.05 eV on a centre and 1 point on a share nine times in ten, but another choice of orbitals often changes a share by 10 to 60% of itself, and typically moves a centre by 0.1 eV, or by 0.3 for an early metal's d and 0.7 for a metal's p."}, "notes": ["Our DFT code projects the states on free atoms' orbitals, made orthogonal by Löwdin's method, and our own script averages over energy, so counts and shares are approximate.", "A shell's centre is the mean energy of the middle 80% of its filled states, over all its element's atoms, and its marks are the means around their 10% and 90% points. Its count includes its share of the bonds, so a formally empty shell has one too.", "In our tests against measurement (in arXiv:1505.05245 and arXiv:2007.11150), r²SCAN put the d states of Zn and Cd 1.6 to 3.2 eV too high.", "Energies are from the Fermi level, and states are counted down to −12 eV, or −17 for Sc 3d, Zn 3d, In 5s and In 5p. A shell may have gaps between its marks, so its centre is a mean and needn't be a level. Weight in a distant band can pull a mark far out, and the centre too.", "Densities of states are of both spins, and are converged to about 5%, except beside narrow peaks and in dips. Those at the Fermi level are averaged over about 0.1 eV, so beside a steep edge they take in its tail.", "The rest of the states lies in shells that aren't named, such as most elements' outer s, or in no orbital, as between the atoms. Most metals' empty p shells aren't projected on, so their neighbours' counts and shares take in part of that weight.", "The d shell of Sc is wide enough to take in part of the neighbours' states, so its weight in the filled states and at the Fermi level can be too high.", "These states are calculated without spin–orbit coupling, which would split In 5p and Pt 5d."], "values": {"filled_shells": {"Sc 3d": {"electrons_per_atom": 2.1, "centre_eV": -2.23, "lower_mark_eV": -5.8, "upper_mark_eV": -0.2}, "Pt 5d": {"electrons_per_atom": 9.1, "centre_eV": -3.45, "lower_mark_eV": -4.7, "upper_mark_eV": -2.0}, "Zn 3d": {"electrons_per_atom": 10.0, "centre_eV": -7.85, "lower_mark_eV": -8.1, "upper_mark_eV": -7.6}, "In 5s": {"electrons_per_atom": 1.3, "centre_eV": -6.62, "lower_mark_eV": -8.9, "upper_mark_eV": -1.9}, "In 5p": {"electrons_per_atom": 2.9, "centre_eV": -3.41, "lower_mark_eV": -6.8, "upper_mark_eV": -0.6}}, "states_at_the_fermi_level_per_eV_per_atom": 0.42, "mean_states_per_eV_per_atom_in_ranges_from_the_fermi_level": {"−1.5 to 0 eV": 0.46, "−0.3 to 0 eV": 0.5, "0 to 0.3 eV": 0.31, "0 to 1.5 eV": 0.31}, "shares_at_the_fermi_level_percent": {"Sc 3d": 49, "In 5p": 21, "Pt 5d": 13, "In 5s": 2, "Zn 3d": 1, "the rest": 15}, "states_at_the_fermi_level_per_eV_per_atom_of_its_element": {"Sc 3d": 0.81, "Pt 5d": 0.22, "Zn 3d": 0.012, "In 5s": 0.028, "In 5p": 0.34}}, "structure": {"cell": {"a": 6.547}, "sites": [["Sc", "4a", 0, 0, 0], ["Pt", "4c", 0.25, 0.25, 0.25], ["Zn", "4d", 0.75, 0.75, 0.75], ["In", "4b", 0.5, 0.5, 0.5]], "relaxed_in": "r²SCAN", "starting_structure": "a calculated one from the Alexandria database"}, "ground_state": {"method": "r²SCAN", "program": "our DFT code", "energy_above_hull_meV_per_atom": 71, "magnetic_order": "none"}, "notes_on_the_results": {"notes": ["Within 1.5 eV of the Fermi level the density of states, per eV and atom and averaged over about 0.1 eV, is highest (0.57) at +1.15 eV. It stays above half of that from +0.88 to +1.38 eV. Within 1.5 eV of the Fermi level it is lowest (0.18) at +0.45 eV."]}, "run_times": {"this_property": ["Our DFT code, r²SCAN single point with density of states (4 atoms, 9×9×9 k-mesh, 17×17×17 k-mesh for the density of states): 15 s on 4 vCPUs (AMD EPYC)."]}}